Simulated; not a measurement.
{"step": "SiClI* → SiI* + Cl*", "face": "MnP-type RhSi(011)", "about": "Part of a network of reactions for the thermal atomic layer deposition of RhSi on itself. The slab was cut from the crystal at rev-vdW-DF2's lattice (a = 5.570, b = 3.107, c = 6.393 Å), and is 7.0 Å thick, with its lowest 50% of atoms held and Si outermost. In rev-vdW-DF2 it had the lowest surface energy of 38 endings of 9 low-index faces that aren't polar, each in its smallest cell, at chemical potentials midway between those of the film's equilibria with its two neighbouring solids. In rev-vdW-DF2's tests of this slab with Cl, CO and an adatom, a finer k-mesh than the energies' moved an energy of adsorption by up to 0.02 eV (1.2%), and more held layers by 0.05 eV (3.8%), where the percentages are of those energies' mean size. The film is taken to be this form of the crystal, though it may grow in another, or be amorphous.", "method": "Plane-wave PAW DFT in our DFT code. rev-vdW-DF2 made the structures and vibrations, from starts that learned potentials proposed, and r²SCAN+rVV10, optB88-vdW and RPBE are single points on those structures. optB88-vdW is close kin to rev-vdW-DF2, so their agreement shows little, and RPBE has no dispersion, so it binds large fragments too weakly. A star marks what is adsorbed. Each fragment is alone in its cell on a clean face, where a film that grows is crowded and rough. Energies are electronic, with no zero-point energy unless they say so. The slab is Rh48Si48, with its lowest 48 atoms held, in a cell of 1.58 nm² by 22.5 Å, with a dipole correction. Its k-mesh is 2×2 shifted for structures and 2×2 shifted for energies, which are extrapolated from a Gaussian smearing of 0.2 eV. Each energy had a search for lower electronic states. rev-vdW-DF2's also tested for a magnet, and the other methods have spin only where it found one. Wavenumbers are with the slab held still, so by the reduced mass the stretch of a bond to one of its atoms is too low, by up to about half where that atom is much the lighter. Reactants and products are each at their lowest found, and apart, from runs that aren't among those timed here. Atoms count as bonded within 1.22 times the sum of their covalent radii plus 0.1 Å, and hollows of different stacking aren't told apart.", "search": "The learned potential PET-MAD began 18 scans and 40 guesses with the bonds half made, and refined the lowest, which it also tried at 24 other places. Another learned potential climbed from 32 copies of the lowest tops. DFT tried 3 of the lowest paths, and a lower one may exist. Moves between sites and conformers are taken to be faster than the step. One calculator jumped between all these structures, which is the likely cause of any warning on its trajectory's energy.", "known_errors": ["Against 15 barriers of small molecules on Ru, Rh, Ir and NiAl, derived from measurements (three are those of functionals that match molecular beams, one of them RPBE), the mean absolute error was 0.41 eV (46% of the mean size) in rev-vdW-DF2, 0.50 (55%) in r²SCAN+rVV10, 0.35 (39%) in optB88-vdW and 0.16 (18%) in RPBE. On average rev-vdW-DF2 put the 7 from the gas 0.56 eV (77%) too low, the 5 splittings on the surface 0.29 eV (31%) too low and the 3 recombinations 0.28 eV (22%) too high. In rev-vdW-DF2, 29 differences between them of over 0.2 eV (0.87 on average) were 58% off, and 86% had the right sign. So rev-vdW-DF2 missed our pass mark (0.2 eV and 25%, with differences under 50% off and 85% right in sign). RPBE met it. Trends between faces are barely tested. No measured case had a halogen, a precursor or a large ligand, or was on Mo or a silicide.", "A random 162 steps were searched again on PET-MAD alone, about three times as hard and from another seed. In rev-vdW-DF2 its top was over 0.1 eV lower (about 14% of a typical barrier) in 24, and that much higher in 11. Only 10 of the lower ones were converged saddles that lead to the products, and those were at most 0.5 eV lower.", "As a test of the program alone, VASP made r²SCAN+rVV10 single points on the same structures for 1099 steps of smaller fragments without spin. Its barriers differed from our DFT code's by a mean 0.004 eV (0.6% of their mean size), and by at most 0.03."], "outcome": "The top is a saddle that was converged on DFT's forces, with a negative curvature along its mode. DFT relaxations from its two sides gave the structures before and after it. Those could stop at 0.05 eV/Å, so either may be a shelf and no true minimum.", "top_above_the_reactants_eV": {"rev-vdW-DF2": 0.36, "r²SCAN+rVV10": 0.38, "optB88-vdW": 0.35, "RPBE": 0.28, "range": "0.10 eV, 29% of their mean size (0.03 eV without RPBE)"}, "reaction_energy_eV": {"rev-vdW-DF2": 0.04, "r²SCAN+rVV10": 0.05, "optB88-vdW": 0.01, "RPBE": -0.26, "range": "0.31 eV, of values near zero (0.04 eV without RPBE)", "signs": "differ, but only by RPBE's"}, "rates": {"about": "By transition-state theory, at kT/h over the highest in free energy of the top and the two sides, with no tunnelling, diffusion or count of equivalent paths. Where two fragments meet, a constant is per site, and is to be multiplied by both coverages. The adsorbate's atoms vibrate harmonically on a rigid slab, with imaginary modes and those under 50 cm⁻¹ raised to that, which understates the entropy of what is loosely bound.", "°C": [200, 300, 400], "forward": {"rev-vdW-DF2_zero_point_change_to_the_top_eV": -0.01, "rev-vdW-DF2_prefactor_over_the_top_at_300_°C_per_s": "3.7e+12", "log10_rate_constant_per_s": {"rev-vdW-DF2": [8.8, 9.5, 10.0], "r²SCAN+rVV10": [8.6, 9.3, 9.8], "optB88-vdW": [8.9, 9.6, 10.1], "RPBE": [9.7, 10.2, 10.6], "range": [1.1, 0.9, 0.8], "range_without_RPBE": [0.3, 0.3, 0.3]}}, "backward": {"rev-vdW-DF2_zero_point_change_to_the_top_eV": 0.0, "rev-vdW-DF2_prefactor_over_the_top_at_300_°C_per_s": "2.7e+12", "log10_rate_constant_per_s": {"rev-vdW-DF2": [9.0, 9.6, 10.1], "r²SCAN+rVV10": [8.9, 9.5, 10.0], "optB88-vdW": [8.8, 9.5, 9.9], "RPBE": [6.7, 7.7, 8.4], "range": [2.3, 1.9, 1.7], "range_without_RPBE": [0.2, 0.1, 0.2]}}}, "in_rev-vdW-DF2": {"apart": {"SiClI*": "Si to 2 Rh; I to 1 Si", "Cl*": "Cl to 1 Si", "SiI*": "Si to 3 Rh and 2 Si"}, "along_the_path": {"before": {"eV_against_the_top_on_the_structures_mesh": -0.29, "parting_Cl1–Si2_Å": 2.09, "bonded": "Si to 2 Rh; I to 1 Rh"}, "top": {"eV_against_the_top_on_the_structures_mesh": 0.0, "parting_Cl1–Si2_Å": 3.49, "bonded": "Cl to 1 Si; Si to 2 Rh and 1 Si"}, "after": {"eV_against_the_top_on_the_structures_mesh": -0.39, "parting_Cl1–Si2_Å": 4.21, "bonded": "Cl to 1 Si; Si to 3 Rh and 2 Si"}}, "at_the_top": {"bonds_to_the_slab_Å": {"Cl1–Si(s)": [2.12], "Si2–Rh(s)": [2.26, 2.31], "Si2–Si(s)": [2.83]}, "own_bonds_Å": {"Si2–I3": 2.46}, "bader_charge_e": -0.09, "bader_charges_e": {"Cl1": -0.74, "Si2": 1.03, "I3": -0.38}, "work_function_eV": {"clean": 4.84, "with_it": 4.86}, "d_band_centre_of_the_bonded_atoms_when_clean_eV": -2.06, "largest_move_of_a_slab_atom_Å": 0.26, "wavenumbers_cm-1": "104i 18 24 67 89 106 255 305 458", "structure_Å": "Cl1 0.00 0.00 2.34; Si2 -0.40 3.22 1.08; I3 0.32 4.20 3.22; Si(s) 0.27 -0.13 0.25; Si(s) -0.10 4.43 -1.47; Rh(s) 0.51 2.18 -0.71; Rh(s) -2.12 3.17 -0.46"}}, "run_times": ["a search for a fragment's poses with the learned potential PET-MAD (99 atoms): 592 s on 16 vCPUs (Intel Xeon).", "a search for a step's saddles with the learned potential PET-MAD (99 atoms): 1,113 s on 16 vCPUs (Intel Xeon).", "rev-vdW-DF2 search for a saddle and its ends in our DFT code, with the learned potential PET-MAD choosing the steps (99 atoms): 1,044 s on 16 vCPUs (AMD EPYC).", "rev-vdW-DF2 relaxation of a slab in our DFT code (96 atoms): 34 s on 16 vCPUs (AMD EPYC).", "rev-vdW-DF2 single point on a slab in our DFT code, with a search for lower electronic states, 3 runs (96 to 99 atoms): 20 to 523 s each on 16 vCPUs (AMD EPYC, Intel Xeon).", "r²SCAN+rVV10 single point on a slab in our DFT code, with a search for lower electronic states, 2 runs (96 to 99 atoms): 98 to 263 s each on 16 vCPUs (AMD EPYC, Intel Xeon).", "optB88-vdW single point on a slab in our DFT code, with a search for lower electronic states, 2 runs (96 to 99 atoms): 34 to 52 s each on 16 vCPUs (AMD EPYC, Intel Xeon).", "RPBE single point on a slab in our DFT code, with a search for lower electronic states, 2 runs (96 to 99 atoms): 19 to 28 s each on 16 vCPUs (AMD EPYC).", "searches for saddles and their ends with a learned potential, and not DFT (99 atoms): 8 s on one shared H100.", "rev-vdW-DF2 force constants of an adsorbate by finite differences in our DFT code (99 atoms): 284 s on 16 vCPUs (AMD EPYC)."]}